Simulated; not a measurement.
{"formula": "AlTaVO6", "space_group": "P4_2nm", "property": "band gap", "method": {"name": "HSE06, without phonons or spin–orbit coupling, but for the values that name the coupling", "program": "dft", "known_error": "In our tests on seven magnetic oxides of Ti or V, HSE06's gap was 0.9 to 2.2 eV wider than the measured one."}, "notes": ["HSE06's band edges were sought on its k-mesh, at points where the ground state's bands lie at or near their edges, and where its own levels pointed to a narrower gap. So a place that symmetry doesn't fix is usually taken from those bands, and is only rough.", "Excitations within a partly filled d shell can absorb light far below this gap.", "That is with the moments along c, and is only an estimate, since a magnet's band edges may be other states in the two methods.", "Coordinates of k are in the reciprocal axes of the conventional cell.", "The remaining notes are on the crystal's structure and ground state.", "r²SCAN+U can choose the wrong magnetic order, or give one to a crystal that really has none.", "A U can give moments to a compound with one d electron that really has none, as it does the metal SrVO₃, and VO₂, whose ions really pair."], "values": {"band_gap_eV": 3.11, "gap_type": "indirect", "valence_top_at": "Γ", "conduction_bottom_at": "near k = (0.36, 0.36, 0.5)", "least_direct_gap_eV": 3.19, "least_direct_gap_at": "R", "band_gap_with_spin_orbit_eV": 3.09, "sizes_of_the_largest_moments_within_atomic_spheres_μB": {"V": 0.81}}, "structure": {"cell": {"a": 4.528, "c": 8.878}, "sites": [["Al", "2a", 0, 0, 0], ["Ta", "2a", 0, 0, 0.3383], ["V", "2a", 0, 0, 0.67], ["O", "4c", 0.1907, 0.1907, 0.8363], ["O", "4c", 0.2019, 0.2019, 0.1619], ["O", "4c", 0.2039, 0.2039, 0.4996]], "relaxed_in": "r²SCAN+U (U = 1 eV on V)", "starting_structure": "a calculated one from the Alexandria database"}, "ground_state": {"method": "r²SCAN+U", "program": "dft", "energy_above_hull_meV_per_atom": 24, "band_gap_eV": 1.54, "band_gap_with_spin_orbit_eV": 1.53, "magnetic_order": "antiferromagnetic"}, "notes_on_the_results": {"notes": ["The gap with spin–orbit coupling is HSE06's, less the 0.02 eV that the coupling takes from the gap in r²SCAN+U on this structure."]}, "run_times": {"this_property": ["HSE06 single point with band energies (18 atoms, 75 k-points, bands at 8 k-points, spin-polarised): 87 s on 16 vCPUs (AMD EPYC)."]}}